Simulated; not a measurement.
{"formula": "Ba3Ru2Sn7", "space_group": "Cmmm", "property": "electric field gradients and quadrupole couplings", "method": {"name": "r²SCAN", "program": "dft", "known_error": "In our tests on 74 crystals, 83 quadrupole couplings of various elements lay typically 10% from the measured ones, and within 25% four times in five, though small ones can be far off."}, "notes": ["The gradients are for atoms at rest. Vzz is the tensor's principal value of largest size. A coupling is the size of eQVzz/h, for the isotope's tabulated quadrupole moment Q (Stone, IAEA, INDC(NDS)-0833, 2021). A site's number counts its element's sites in the structure's order.", "Spin–orbit coupling is left out, which can move the gradients at and beside Sn. In our tests it moved some heavy elements' by next to nothing, and Bi's in Bi₂Se₃ by over half."], "caution": "Some of these results are doubtful; see the notes after them.", "values": {"sites": {"Ba1": {"Vzz_1e21_V_per_m2": -7.43, "asymmetry": 0.0, "Vzz_axis": "along b (towards a neighbouring Ru)", "isotope": "137Ba", "quadrupole_coupling_size_MHz": 42.4, "highest_NQR_line_MHz": 21.2}, "Ba2": {"Vzz_1e21_V_per_m2": 3.69, "asymmetry": 0.14, "Vzz_axis": "along b", "isotope": "137Ba", "quadrupole_coupling_size_MHz": 21.0, "highest_NQR_line_MHz": 10.5}, "Ru": {"Vzz_1e21_V_per_m2": 2.51, "asymmetry": 0.16, "isotope": "101Ru", "quadrupole_coupling_size_MHz": 27.9, "highest_NQR_line_MHz": 8.34}, "Sn1": {"Vzz_1e21_V_per_m2": 9.55, "asymmetry": 0.09}, "Sn2": {"Vzz_1e21_V_per_m2": 15.6, "asymmetry": 0.23}, "Sn3": {"Vzz_1e21_V_per_m2": 29.2, "asymmetry": 0.99}, "Sn4": {"Vzz_1e21_V_per_m2": 30.5, "asymmetry": 0.62}}}, "structure": {"cell": {"a": 4.921, "b": 28.212, "c": 4.965}, "sites": [["Ba", "2a", 0, 0, 0], ["Ba", "4j", 0, 0.3156, 0.5], ["Ru", "4i", 0, 0.1235, 0], ["Sn", "2c", 0.5, 0, 0.5], ["Sn", "4i", 0, 0.2168, 0], ["Sn", "4i", 0, 0.4081, 0], ["Sn", "4j", 0, 0.089, 0.5]], "relaxed_in": "r²SCAN", "starting_structure": "a calculated one from the Alexandria database"}, "ground_state": {"method": "r²SCAN", "program": "dft", "energy_above_hull_meV_per_atom": 118, "magnetic_order": "none"}, "notes_on_the_results": {"notes": ["At Ru, Sn1, Sn2, Sn3 and Sn4, a coarser mesh of k-points may change the gradient by up to a quarter, or by 0.04 × 10²¹ V/m² where it is small.", "Where the asymmetry is near 1, Vzz's sign and axis say little."]}, "run_times": {"this_property": ["r²SCAN single point with electric field gradients, 2 runs (12 atoms): 14 s (640 k-points) and 16 s (280 k-points) on 16 vCPUs (AMD EPYC)."]}}